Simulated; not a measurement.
{"formula": "PtSnSi", "space_group": "R-3m", "property": "electron–phonon coupling and superconductivity", "method": {"name": "Harmonic phonons and their coupling to the electrons by linear response in PBEsol, with spin–orbit coupling, and then the isotropic Eliashberg equations, with an assumed μ* of 0.13, the conventional value (arXiv:cond-mat/9604124), which we take at the phonons' root mean square energy", "program": "dft", "known_error": "In our tests on 11 heavy superconductors it gave 0.4 to 3.4 times the measured transition temperatures, and typically 0.8 times."}, "notes": ["The mesh of phonons stands for a supercell 13 Å wide. The electrons' smearing of 0.4 eV, with which the phonons were calculated, can hide a weak charge-density wave. For the sums over the Fermi surface, the phonons and their coupling were interpolated onto a much denser mesh.", "Our own script gets the gap at 0 K, which is Δ and not 2Δ, from the isotropic transition by Mitrović's fit, the coherence length from that gap, and the penetration depth from λ and the plasma energy, as means over directions for a crystal without defects.", "It's in PBEsol since we don't run r²SCAN's linear response with spin–orbit coupling.", "The remaining notes are on the crystal's structure and ground state.", "r²SCAN puts grey tin, the reference for Sn, about 0.1 eV per atom too far below white tin, the metal (against the real difference in Mehl et al., arXiv:2010.07168). So a metal's formation energy can be about 0.1 eV too high for each Sn atom, as our fit to measured intermetallics also finds, with a wide scatter. That changes its energy above the hull only where elemental Sn is a competing phase."], "caution": "Some of these results are doubtful; see the notes after them.", "values": {"electron_phonon_coupling_lambda": 0.67, "lambda_by_the_element_that_moves": {"Pt": 0.32, "Sn": 0.26, "Si": 0.09}, "three_lowest_branches_share_of_lambda_percent": 50, "most_strongly_coupled_share_of_the_zone_that_gives_half_of_lambda_percent": 43, "superconducting_temperature_K": 2.1, "superconducting_temperature_at_other_mu_star_K": {"0.10": 2.8, "0.16": 1.4}, "superconducting_temperature_anisotropic_K": 2.1, "superconducting_temperature_by_mcmillans_formula_K": 2.4, "superconducting_temperature_by_allen_and_dynes_formula_K": 2.5, "superconducting_gap_meV": 0.32, "gap_spread_percent": 19, "london_penetration_depth_nm": 39, "coherence_length_nm": 360, "sommerfeld_coefficient_with_phonon_enhancement_mJ_per_K2_per_mol_of_formula_units": 4.5, "states_of_both_spins_at_fermi_level_per_eV_per_atom": 0.38, "plasma_energy_eV": 6.5, "root_mean_square_fermi_speed_1e6_m_per_s": 0.91, "coupling_weighted_logarithmic_mean_phonon_energy_meV": 8.8, "coupling_weighted_root_mean_square_phonon_energy_meV": 15, "lambda_times_mean_square_phonon_energy_meV2": 150, "phonon_energy_below_which_half_of_lambda_lies_meV": 8.0, "highest_phonon_energy_meV": 46}, "structure": {"cell": {"a": 3.932, "c": 26.638}, "sites": [["Pt", "6c", 0, 0, 0.1055], ["Sn", "6c", 0, 0, 0.377], ["Si", "6c", 0, 0, 0.1969]], "relaxed_in": "r²SCAN", "starting_structure": "a calculated one from the Alexandria database"}, "ground_state": {"method": "r²SCAN", "program": "dft", "energy_above_hull_meV_per_atom": 32, "magnetic_order": "none"}, "notes_on_the_results": {"notes": ["The values aren't for the structure given, but for the one to which it relaxes again in PBEsol without spin–orbit coupling, where its volume is 1.3% smaller.", "The anisotropic transition temperature is from equations that let the gap vary over the Fermi surface, and follow the density of states away from the Fermi level. At a quarter of that temperature, the middle 90% of the states at the Fermi level have gaps of 0.29 to 0.35 meV, a spread of 19% of their mean.", "With an eighth of the points on the mesh for the Fermi surface, λ comes out 1% higher, and the transition within 0.1 K. The full mesh's density of states is within 3% of the converged one. The phonons' own mesh wasn't refined. At q = (0, 0, 1.5) and q = (0.5, 0, 0.5) in the reciprocal axes of the cell that is given, where a distortion would double the primitive cell, the phonons are merely interpolated, so an instability there could be missed."]}, "run_times": {"this_property": ["PBEsol single point, 2 runs (6 atoms): 5 s (100 k-points) and 6 s (800 k-points) on 4 vCPUs (Intel Xeon).", "PBEsol relaxation, 2 runs (6 atoms): 13 s (392 k-points, 6 steps) and 15 s (800 k-points, 4 steps) on 4 vCPUs (Intel Xeon).", "PBEsol+SOC DFPT electron–phonon coupling with its ground state, Boltzmann resistivity and Eliashberg equations (6 atoms, 432 k-points, 16-point q-mesh, 8,192-point fine k- and q-mesh): 14 min on 60 vCPUs (Intel Xeon).", "Together these used 14 vCPU-hours."]}}